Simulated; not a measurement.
{"series": "A free film of polar orthorhombic (Pca2₁) ZrO2 with (001) faces, 6 layers of cations thick, with 1 × (OH⁻ added on the polarisation's positive face and H⁺ added on its negative one) in the cell", "what_changes": "the strain", "about": "These values are gathered from the members' own records, and the series may have further members that aren't given here. A pair of members is compared in the methods that have both. The methods disagree on it if two put it in opposite orders, each by more than any stated margin, and it's otherwise too close to tell if one is within that margin. Signs are counted likewise. A percentage is null where the mean size is within the margin. Agreement between methods doesn't show that they're right.", "quantities": [{"quantity": "the mean surface energy of its two faces, against free H2O at 0 K, in J/m²", "methods_and_checks": ["Single points, in VASP unless another code is named, on r²SCAN+rVV10 structures that the learned potential PET-MAD searched, at 0 K with static nuclei. One-shot HSE06 is HSE06's energy and levels on r²SCAN+rVV10's orbitals, without self-consistency. It hasn't been checked against measurements. A search with twice the effort, from another seed, found a lower form, by over 0.02 J/m², in 3 of 34 films with an ending or moved ions that keep their phase. The largest gain was 0.09 J/m², or 8% of their mean surface energy. The records give the forms so found, but a film with no such start may have missed as much."], "members": [{"member": "at -3% biaxial strain", "r²SCAN+rVV10": 1.419, "r²SCAN": 1.223, "PBEsol": 1.147, "LDA": 1.263, "one-shot HSE06": 1.174, "HSE06": 1.171}, {"member": "at -1.5% biaxial strain", "r²SCAN+rVV10": 1.425, "r²SCAN": 1.236, "PBEsol": 1.157, "LDA": 1.268, "one-shot HSE06": 1.185, "HSE06": 1.182}, {"member": "at its crystal's own lattice", "r²SCAN+rVV10": 1.414, "r²SCAN": 1.231, "PBEsol": 1.149, "LDA": 1.253, "one-shot HSE06": 1.176, "HSE06": 1.174}, {"member": "at +1.5% biaxial strain", "r²SCAN+rVV10": 1.393, "r²SCAN": 1.218, "PBEsol": 1.135, "LDA": 1.234, "one-shot HSE06": 1.164, "HSE06": 1.162}, {"member": "at +3% biaxial strain", "note": "Its faces have over 11 μC/cm² of uncancelled charge."}, {"member": "with its lattice free", "r²SCAN+rVV10": 1.375, "r²SCAN": 1.196, "PBEsol": 1.111, "LDA": 1.207, "one-shot HSE06": 1.133, "HSE06": 1.132}], "agreement": {"margin": 0.02, "all methods": {"on_each_member's_sign": {"agree": 5, "disagree": 0}, "on_each_pair's_order": {"agree": 3, "disagree": 0, "too_close_to_tell": 7}}, "r²SCAN against r²SCAN+rVV10": {"on_each_member's_sign": {"agree": 5, "disagree": 0}, "on_each_pair's_order": {"agree": 3, "disagree": 0, "too_close_to_tell": 7}, "mean_difference": -0.184, "mean_absolute_difference_as_percent_of_the_mean_size": 13.1, "mean_absolute_difference_in_changes_between_members_as_percent_of_their_mean_size": 41.3}, "PBEsol against r²SCAN+rVV10": {"on_each_member's_sign": {"agree": 5, "disagree": 0}, "on_each_pair's_order": {"agree": 4, "disagree": 0, "too_close_to_tell": 6}, "mean_difference": -0.265, "mean_absolute_difference_as_percent_of_the_mean_size": 18.9, "mean_absolute_difference_in_changes_between_members_as_percent_of_their_mean_size": 25.4}, "LDA against r²SCAN+rVV10": {"on_each_member's_sign": {"agree": 5, "disagree": 0}, "on_each_pair's_order": {"agree": 5, "disagree": 0, "too_close_to_tell": 5}, "mean_difference": -0.16, "mean_absolute_difference_as_percent_of_the_mean_size": 11.4, "mean_absolute_difference_in_changes_between_members_as_percent_of_their_mean_size": 22.2}, "one-shot HSE06 against r²SCAN+rVV10": {"on_each_member's_sign": {"agree": 5, "disagree": 0}, "on_each_pair's_order": {"agree": 4, "disagree": 0, "too_close_to_tell": 6}, "mean_difference": -0.239, "mean_absolute_difference_as_percent_of_the_mean_size": 17.0, "mean_absolute_difference_in_changes_between_members_as_percent_of_their_mean_size": 28.6}, "HSE06 against r²SCAN+rVV10": {"on_each_member's_sign": {"agree": 5, "disagree": 0}, "on_each_pair's_order": {"agree": 3, "disagree": 0, "too_close_to_tell": 7}, "mean_difference": -0.241, "mean_absolute_difference_as_percent_of_the_mean_size": 17.2, "mean_absolute_difference_in_changes_between_members_as_percent_of_their_mean_size": 29.4}}}, {"quantity": "the film's energy over the compound's usual crystal, against free H2O at 0 K, in meV per cation", "methods_and_checks": ["Single points, in VASP unless another code is named, on r²SCAN+rVV10 structures that the learned potential PET-MAD searched, at 0 K with static nuclei. One-shot HSE06 is HSE06's energy and levels on r²SCAN+rVV10's orbitals, without self-consistency. It hasn't been checked against measurements. A search with twice the effort, from another seed, found a lower form, by over 0.02 J/m², in 3 of 34 films with an ending or moved ions that keep their phase. The largest gain was 0.09 J/m², or 8% of their mean surface energy. The records give the forms so found, but a film with no such start may have missed as much."], "members": [{"member": "at -3% biaxial strain", "r²SCAN+rVV10": 499.1, "r²SCAN": 475.5, "PBEsol": 426.2, "LDA": 404.5, "one-shot HSE06": 453.9, "HSE06": 453.8}, {"member": "at -1.5% biaxial strain", "r²SCAN+rVV10": 441.5, "r²SCAN": 412.0, "PBEsol": 378.3, "LDA": 375.7, "one-shot HSE06": 399.9, "HSE06": 399.7}, {"member": "at its crystal's own lattice", "r²SCAN+rVV10": 427.4, "r²SCAN": 391.9, "PBEsol": 371.4, "LDA": 388.1, "one-shot HSE06": 388.9, "HSE06": 388.7}, {"member": "at +1.5% biaxial strain", "r²SCAN+rVV10": 453.7, "r²SCAN": 412.0, "PBEsol": 403.3, "LDA": 440.1, "one-shot HSE06": 419.5, "HSE06": 419.0}, {"member": "at +3% biaxial strain", "note": "Its faces have over 11 μC/cm² of uncancelled charge.", "r²SCAN+rVV10": 514.8, "r²SCAN": 467.1, "PBEsol": 466.6, "LDA": 522.2, "one-shot HSE06": 482.4, "HSE06": 481.8}, {"member": "with its lattice free", "r²SCAN+rVV10": 416.6, "r²SCAN": 381.9, "PBEsol": 360.8, "LDA": 375.2, "one-shot HSE06": 377.1, "HSE06": 376.9}], "agreement": {"margin": 3.0, "all methods": {"on_each_member's_sign": {"agree": 6, "disagree": 0}, "on_each_pair's_order": {"agree": 10, "disagree": 3, "too_close_to_tell": 2}}, "r²SCAN against r²SCAN+rVV10": {"on_each_member's_sign": {"agree": 6, "disagree": 0}, "on_each_pair's_order": {"agree": 13, "disagree": 1, "too_close_to_tell": 1}, "mean_difference": -35.4, "mean_absolute_difference_as_percent_of_the_mean_size": 7.7, "mean_absolute_difference_in_changes_between_members_as_percent_of_their_mean_size": 22.0}, "PBEsol against r²SCAN+rVV10": {"on_each_member's_sign": {"agree": 6, "disagree": 0}, "on_each_pair's_order": {"agree": 15, "disagree": 0}, "mean_difference": -57.7, "mean_absolute_difference_as_percent_of_the_mean_size": 12.6, "mean_absolute_difference_in_changes_between_members_as_percent_of_their_mean_size": 22.6}, "LDA against r²SCAN+rVV10": {"on_each_member's_sign": {"agree": 6, "disagree": 0}, "on_each_pair's_order": {"agree": 12, "disagree": 2, "too_close_to_tell": 1}, "mean_difference": -41.2, "mean_absolute_difference_as_percent_of_the_mean_size": 9.5, "mean_absolute_difference_in_changes_between_members_as_percent_of_their_mean_size": 93.1}, "one-shot HSE06 against r²SCAN+rVV10": {"on_each_member's_sign": {"agree": 6, "disagree": 0}, "on_each_pair's_order": {"agree": 15, "disagree": 0}, "mean_difference": -38.6, "mean_absolute_difference_as_percent_of_the_mean_size": 8.4, "mean_absolute_difference_in_changes_between_members_as_percent_of_their_mean_size": 12.1}, "HSE06 against r²SCAN+rVV10": {"on_each_member's_sign": {"agree": 6, "disagree": 0}, "on_each_pair's_order": {"agree": 15, "disagree": 0}, "mean_difference": -38.9, "mean_absolute_difference_as_percent_of_the_mean_size": 8.5, "mean_absolute_difference_in_changes_between_members_as_percent_of_their_mean_size": 11.7}}}, {"quantity": "the film's gap, in eV", "methods_and_checks": ["Single points, in VASP unless another code is named, on r²SCAN+rVV10 structures that the learned potential PET-MAD searched, at 0 K with static nuclei. One-shot HSE06 is HSE06's energy and levels on r²SCAN+rVV10's orbitals, without self-consistency. The crystals' ionisation energies in HSE06, one-shot or self-consistent, against 9 from photoemission on oxides and GaN: 7% off on average (our mark is 10%), and 3 are too large in size; the changes between them are 71% off (mark 50%), and 24 of 27 go the right way. This missed our marks. A search with twice the effort, from another seed, found a lower form, by over 0.02 J/m², in 3 of 34 films with an ending or moved ions that keep their phase. The largest gain was 0.09 J/m², or 8% of their mean surface energy. The records give the forms so found, but a film with no such start may have missed as much. With hydrogen on the faces, the levels depend on which of several nearly tied arrangements is lowest. In 33 of our first 94 watered films with several forms, those within 0.1 eV of each other differed by over 0.5 eV in the vacuum's step, and by up to 1.9 eV, or 30% of an ionisation energy. One-shot gaps are wider than self-consistent ones by 10% in TiO2, 32% in CeO2, and within 5% of them in our other compounds that had both."], "members": [{"member": "at -3% biaxial strain", "r²SCAN+rVV10": 3.04, "one-shot HSE06": 4.3, "HSE06": 4.26}, {"member": "at -1.5% biaxial strain", "r²SCAN+rVV10": 3.32, "one-shot HSE06": 4.58, "HSE06": 4.55}, {"member": "at its crystal's own lattice", "r²SCAN+rVV10": 3.63, "one-shot HSE06": 4.89, "HSE06": 4.85}, {"member": "at +1.5% biaxial strain", "r²SCAN+rVV10": 3.88, "one-shot HSE06": 5.12, "HSE06": 5.08}, {"member": "at +3% biaxial strain", "note": "Its faces have over 11 μC/cm² of uncancelled charge.", "r²SCAN+rVV10": 3.96, "one-shot HSE06": 5.12, "HSE06": 5.01}, {"member": "with its lattice free", "r²SCAN+rVV10": 3.67, "one-shot HSE06": 4.93, "HSE06": 4.89}], "agreement": {"margin": 0.05, "all methods": {"on_each_member's_sign": {"agree": 6, "disagree": 0}, "on_each_pair's_order": {"agree": 13, "disagree": 1, "too_close_to_tell": 1}}, "one-shot HSE06 against r²SCAN+rVV10": {"on_each_member's_sign": {"agree": 6, "disagree": 0}, "on_each_pair's_order": {"agree": 13, "disagree": 0, "too_close_to_tell": 2}, "mean_difference": 1.24, "mean_absolute_difference_as_percent_of_the_mean_size": 34.6, "mean_absolute_difference_in_changes_between_members_as_percent_of_their_mean_size": 8.9}, "HSE06 against r²SCAN+rVV10": {"on_each_member's_sign": {"agree": 6, "disagree": 0}, "on_each_pair's_order": {"agree": 13, "disagree": 1, "too_close_to_tell": 1}, "mean_difference": 1.19, "mean_absolute_difference_as_percent_of_the_mean_size": 33.2, "mean_absolute_difference_in_changes_between_members_as_percent_of_their_mean_size": 15.2}}}, {"quantity": "the crystal's ionisation energy through the film's faces, as their mean, in eV", "methods_and_checks": ["Single points, in VASP unless another code is named, on r²SCAN+rVV10 structures that the learned potential PET-MAD searched, at 0 K with static nuclei. One-shot HSE06 is HSE06's energy and levels on r²SCAN+rVV10's orbitals, without self-consistency. The crystals' ionisation energies in HSE06, one-shot or self-consistent, against 9 from photoemission on oxides and GaN: 7% off on average (our mark is 10%), and 3 are too large in size; the changes between them are 71% off (mark 50%), and 24 of 27 go the right way. This missed our marks. A search with twice the effort, from another seed, found a lower form, by over 0.02 J/m², in 3 of 34 films with an ending or moved ions that keep their phase. The largest gain was 0.09 J/m², or 8% of their mean surface energy. The records give the forms so found, but a film with no such start may have missed as much. With hydrogen on the faces, the levels depend on which of several nearly tied arrangements is lowest. In 33 of our first 94 watered films with several forms, those within 0.1 eV of each other differed by over 0.5 eV in the vacuum's step, and by up to 1.9 eV, or 30% of an ionisation energy. One-shot gaps are wider than self-consistent ones by 10% in TiO2, 32% in CeO2, and within 5% of them in our other compounds that had both."], "members": [{"member": "at -3% biaxial strain", "r²SCAN+rVV10": 6.95, "one-shot HSE06": 7.72, "HSE06": 7.7}, {"member": "at -1.5% biaxial strain", "r²SCAN+rVV10": 6.94, "one-shot HSE06": 7.69, "HSE06": 7.66}, {"member": "at its crystal's own lattice", "r²SCAN+rVV10": 6.79, "one-shot HSE06": 7.54, "HSE06": 7.5}, {"member": "at +1.5% biaxial strain", "r²SCAN+rVV10": 6.71, "one-shot HSE06": 7.45, "HSE06": 7.4}, {"member": "at +3% biaxial strain", "note": "Its faces have over 11 μC/cm² of uncancelled charge."}, {"member": "with its lattice free", "r²SCAN+rVV10": 6.71, "one-shot HSE06": 7.46, "HSE06": 7.42}], "agreement": {"margin": 0.05, "all methods": {"on_each_member's_sign": {"agree": 5, "disagree": 0}, "on_each_pair's_order": {"agree": 8, "disagree": 0, "too_close_to_tell": 2}}, "one-shot HSE06 against r²SCAN+rVV10": {"on_each_member's_sign": {"agree": 5, "disagree": 0}, "on_each_pair's_order": {"agree": 8, "disagree": 0, "too_close_to_tell": 2}, "mean_difference": 0.752, "mean_absolute_difference_as_percent_of_the_mean_size": 11.0, "mean_absolute_difference_in_changes_between_members_as_percent_of_their_mean_size": 8.5}, "HSE06 against r²SCAN+rVV10": {"on_each_member's_sign": {"agree": 5, "disagree": 0}, "on_each_pair's_order": {"agree": 8, "disagree": 0, "too_close_to_tell": 2}, "mean_difference": 0.716, "mean_absolute_difference_as_percent_of_the_mean_size": 10.5, "mean_absolute_difference_in_changes_between_members_as_percent_of_their_mean_size": 18.3}}}, {"quantity": "the mean surface stress, in N/m", "methods_and_checks": ["Single points, in VASP unless another code is named, on r²SCAN+rVV10 structures that the learned potential PET-MAD searched, at 0 K with static nuclei. One-shot HSE06 is HSE06's energy and levels on r²SCAN+rVV10's orbitals, without self-consistency. It hasn't been checked against measurements. A search with twice the effort, from another seed, found a lower form, by over 0.02 J/m², in 3 of 34 films with an ending or moved ions that keep their phase. The largest gain was 0.09 J/m², or 8% of their mean surface energy. The records give the forms so found, but a film with no such start may have missed as much."], "members": [{"member": "at -3% biaxial strain", "r²SCAN+rVV10": 1.94}, {"member": "at -1.5% biaxial strain", "r²SCAN+rVV10": 1.41}, {"member": "at its crystal's own lattice", "r²SCAN+rVV10": 0.79}, {"member": "at +1.5% biaxial strain", "r²SCAN+rVV10": 0.63}, {"member": "at +3% biaxial strain", "note": "Its faces have over 11 μC/cm² of uncancelled charge."}]}, {"quantity": "the vacuum's level beside the polarisation's negative face, over that beside its positive one, in eV", "methods_and_checks": ["Single points, in VASP unless another code is named, on r²SCAN+rVV10 structures that the learned potential PET-MAD searched, at 0 K with static nuclei. One-shot HSE06 is HSE06's energy and levels on r²SCAN+rVV10's orbitals, without self-consistency. It hasn't been checked against measurements. A search with twice the effort, from another seed, found a lower form, by over 0.02 J/m², in 3 of 34 films with an ending or moved ions that keep their phase. The largest gain was 0.09 J/m², or 8% of their mean surface energy. The records give the forms so found, but a film with no such start may have missed as much. With hydrogen on the faces, the levels depend on which of several nearly tied arrangements is lowest. In 33 of our first 94 watered films with several forms, those within 0.1 eV of each other differed by over 0.5 eV in the vacuum's step, and by up to 1.9 eV, or 30% of an ionisation energy."], "members": [{"member": "at -3% biaxial strain", "r²SCAN+rVV10": 0.76, "r²SCAN": 0.77, "PBEsol": 0.72, "LDA": 0.71}, {"member": "at -1.5% biaxial strain", "r²SCAN+rVV10": 0.48, "r²SCAN": 0.48, "PBEsol": 0.44, "LDA": 0.43}, {"member": "at its crystal's own lattice", "r²SCAN+rVV10": 0.04, "r²SCAN": 0.04, "PBEsol": 0.01, "LDA": 0.01}, {"member": "at +1.5% biaxial strain", "r²SCAN+rVV10": -0.2, "r²SCAN": -0.21, "PBEsol": -0.23, "LDA": -0.23}, {"member": "at +3% biaxial strain", "note": "Its faces have over 11 μC/cm² of uncancelled charge.", "r²SCAN+rVV10": -0.49, "r²SCAN": -0.49, "PBEsol": -0.51, "LDA": -0.51}, {"member": "with its lattice free", "r²SCAN+rVV10": 0.0, "r²SCAN": 0.0, "PBEsol": -0.03, "LDA": -0.03}], "agreement": {"margin": 0.05, "all methods": {"on_each_member's_sign": {"agree": 4, "disagree": 0, "too_close_to_tell": 2}, "on_each_pair's_order": {"agree": 14, "disagree": 0, "too_close_to_tell": 1}}, "r²SCAN against r²SCAN+rVV10": {"on_each_member's_sign": {"agree": 4, "disagree": 0, "too_close_to_tell": 2}, "on_each_pair's_order": {"agree": 14, "disagree": 0, "too_close_to_tell": 1}, "mean_difference": 0.0, "mean_absolute_difference_as_percent_of_the_mean_size": 1.0, "mean_absolute_difference_in_changes_between_members_as_percent_of_their_mean_size": 1.2}, "PBEsol against r²SCAN+rVV10": {"on_each_member's_sign": {"agree": 4, "disagree": 0, "too_close_to_tell": 2}, "on_each_pair's_order": {"agree": 14, "disagree": 0, "too_close_to_tell": 1}, "mean_difference": -0.0317, "mean_absolute_difference_as_percent_of_the_mean_size": 9.6, "mean_absolute_difference_in_changes_between_members_as_percent_of_their_mean_size": 1.6}, "LDA against r²SCAN+rVV10": {"on_each_member's_sign": {"agree": 4, "disagree": 0, "too_close_to_tell": 2}, "on_each_pair's_order": {"agree": 14, "disagree": 0, "too_close_to_tell": 1}, "mean_difference": -0.035, "mean_absolute_difference_as_percent_of_the_mean_size": 10.7, "mean_absolute_difference_in_changes_between_members_as_percent_of_their_mean_size": 2.5}}}, {"quantity": "the polar shift in the film's middle, as a percentage of the crystal's", "methods_and_checks": ["Single points, in VASP unless another code is named, on r²SCAN+rVV10 structures that the learned potential PET-MAD searched, at 0 K with static nuclei. One-shot HSE06 is HSE06's energy and levels on r²SCAN+rVV10's orbitals, without self-consistency. It hasn't been checked against measurements. A search with twice the effort, from another seed, found a lower form, by over 0.02 J/m², in 3 of 34 films with an ending or moved ions that keep their phase. The largest gain was 0.09 J/m², or 8% of their mean surface energy. The records give the forms so found, but a film with no such start may have missed as much. With hydrogen on the faces, the levels depend on which of several nearly tied arrangements is lowest. In 33 of our first 94 watered films with several forms, those within 0.1 eV of each other differed by over 0.5 eV in the vacuum's step, and by up to 1.9 eV, or 30% of an ionisation energy."], "members": [{"member": "at -3% biaxial strain", "r²SCAN+rVV10": 101.0}, {"member": "at -1.5% biaxial strain", "r²SCAN+rVV10": 106.0}, {"member": "at its crystal's own lattice", "r²SCAN+rVV10": 111.0}, {"member": "at +1.5% biaxial strain", "r²SCAN+rVV10": 119.0}, {"member": "at +3% biaxial strain", "note": "Its faces have over 11 μC/cm² of uncancelled charge.", "r²SCAN+rVV10": 133.0}, {"member": "with its lattice free", "r²SCAN+rVV10": 111.0}]}]}